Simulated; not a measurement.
{"formula": "CdCoIO6", "space_group": "P312", "property": "orbital make-up of the electronic states", "method": {"name": "r²SCAN, with Löwdin's projections of the states", "program": "our DFT code", "known_error": "In our tests on 61 crystals, our DFT code and VASP agreed within 0.05 eV on a centre and 1 point on a share nine times in ten, but another choice of orbitals often changes a share by 10 to 60% of itself, and typically moves a centre by 0.1 eV, or by 0.3 for an early metal's d and 0.7 for a metal's p."}, "notes": ["Our DFT code projects the states on free atoms' orbitals, made orthogonal by Löwdin's method, and our own script averages over energy, so counts and shares are approximate.", "A shell's centre is the mean energy of the middle 80% of its filled states, over all its element's atoms, and its marks are the means around their 10% and 90% points. Its count includes its share of the bonds, so a formally empty shell has one too.", "What a shell has below the lowest energy that is counted, as in the 2s bands of N, O and F, is left out, so its count can be short.", "In our tests against measurement (in arXiv:1505.05245 and arXiv:2007.11150), r²SCAN put the d states of Zn and Cd 1.6 to 3.2 eV too high.", "Energies are from the valence-band top, and states are counted down to −12 eV, or −17 for Cd 4d. A shell may have gaps between its marks, so its centre is a mean and needn't be a level. Weight in a distant band can pull a mark far out, and the centre too.", "The shares of the highest filled and the lowest empty state are means over any states that are degenerate with them. Those within 0.3 eV can differ, since a flatter band nearby can outweigh that state.", "These states are calculated without spin–orbit coupling, which would split I 5p.", "The remaining notes are on the crystal's structure and ground state.", "The gap of an oxide of Zn, Cd, In or tetravalent Sn in r²SCAN is often half the real one."], "caution": "Some of these results are doubtful; see the notes after them.", "values": {"filled_shells": {"Cd 4d": {"electrons_per_atom": 9.9, "centre_eV": -6.84, "lower_mark_eV": -7.8, "upper_mark_eV": -5.1}, "Co 3d": {"electrons_per_atom": 7.2, "centre_eV": -1.48, "lower_mark_eV": -4.8, "upper_mark_eV": -0.1}, "I 5p": {"electrons_per_atom": 1.5, "centre_eV": -7.17, "lower_mark_eV": -8.0, "upper_mark_eV": -4.5}, "O 2p": {"electrons_per_atom": 4.9, "centre_eV": -3.65, "lower_mark_eV": -7.2, "upper_mark_eV": -1.4}}, "shares_within_0.3_eV_of_the_valence_band_top_percent": {"Co 3d": 66, "O 2p": 32, "I 5p": 1, "the rest": 1}, "shares_within_0.3_eV_of_the_conduction_band_bottom_percent": {"O 2p": 38, "Co 3d": 7, "the rest": 55}, "shares_of_the_highest_filled_state_percent": {"Co 3d": 63, "O 2p": 35, "the rest": 1}, "shares_of_the_lowest_empty_state_percent": {"O 2p": 34, "Co 3d": 8, "the rest": 59}}, "structure": {"cell": {"a": 4.984, "c": 4.888}, "sites": [["Cd", "1a", 0, 0, 0], ["Co", "1d", "1/3", "2/3", 0.5], ["I", "1f", "2/3", "1/3", 0.5], ["O", "6l", 0.3687, -0.0001, 0.7143]], "relaxed_in": "r²SCAN", "starting_structure": "a calculated one from the Alexandria database"}, "ground_state": {"method": "r²SCAN", "program": "our DFT code", "energy_above_hull_meV_per_atom": 0, "magnetic_order": "none"}, "notes_on_the_results": {"notes": ["The rest of the states lies in shells that aren't named, such as most elements' outer s, or in no orbital, as between the atoms. At the conduction-band bottom it is so large that the named shells are a poor description. Most metals' empty p shells aren't projected on, so their neighbours' counts and shares take in part of that weight."]}, "run_times": {"this_property": ["Our DFT code, r²SCAN single point with density of states (9 atoms, 180 k-points, 2,028-point k-mesh for the density of states): 17 s on 16 vCPUs (Intel Xeon)."]}}